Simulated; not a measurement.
{"formula": "KTlPuCl6", "space_group": "Cc", "property": "magnetic ordering temperature, exchange couplings and magnons", "method": {"name": "r²SCAN+U (U = 1 eV on Pu) fit to collinear orders' energies, with a classical Monte Carlo", "program": "The DFT code and UppASD 6.0.2", "known_error": "Our tests had too few crystals with such spins to give its error."}, "notes": ["These values belong to the calculated collinear order, which may well not be the real one, and another order would have others.", "The couplings are from the energies of collinear orders, with the relaxed crystal held. 14 runs were made, in cells of up to 36 atoms. The k-meshes have 8 to 18 points.", "The Curie–Weiss temperature is much rougher than an ordering temperature, and can have the wrong sign where couplings compete.", "With the same couplings, quantum spins S would have mean-field and Curie–Weiss temperatures (S + 1)/S times as large as these classical ones.", "With a U the couplings and magnons may still be too strong. Classical spins order too low, which can hide that in the temperature.", "The remaining notes are on the crystal's structure and ground state.", "An order of f orbitals can distort a crystal far more here than it really does.", "r²SCAN+U can choose the wrong magnetic order, or give one to a crystal that really has none."], "caution": "Some of these results are doubtful; see the notes after them.", "structure": {"cell": {"a": 7.353, "b": 12.971, "c": 11.408, "beta": 90.37}, "sites": [["K", "4a", 0, 0.1752, 0], ["Tl", "4a", 0.0052, 0.4855, 0.2752], ["Pu", "4a", 0.0027, 0.1553, 0.3993], ["Cl", "4a", 0.0677, 0.013, 0.7828], ["Cl", "4a", 0.2048, 0.2642, 0.2587], ["Cl", "4a", 0.2302, 0.2978, 0.7629], ["Cl", "4a", 0.2853, 0.4605, 0.0222], ["Cl", "4a", 0.2958, 0.1089, 0.5191], ["Cl", "4a", 0.4363, 0.1692, 0.0026]], "relaxed_in": "r²SCAN+U (U = 1 eV on Pu)", "starting_structure": "a calculated one from the Alexandria database"}, "values": {"curie_temperature_K": null}, "ground_state": {"method": "r²SCAN+U", "program": "dft", "energy_above_hull_meV_per_atom": 8, "magnetic_order": "ferromagnetic", "kind_of_order_is_decided_in_this_method": false}, "notes_on_the_results": {"notes": ["The fit is too poor for any of the figures below to be given as a value. Such a misfit comes from couplings of more than two spins, from orbitals that are filled differently in different orders, or from longer couplings than could be fitted.", "They are fitted to E = −Σ J e·e over pairs of unit vectors, so a positive J favours parallel spins. There are 6 couplings, out to 7.5 Å, which take in those of longer bonds. Of the couplings, 1 is too small to tell from none, and taken as none. The fit misses the energies by 0.02 meV per spin, where those energies span 0.24 meV per spin. The spins are Pu 4.0 μB, by the orders' net moments. Spin–orbit coupling is left out, and the functional describes the f moments of Pu badly, so what follows may be far from the truth.", "The chief couplings in meV, each with the first atom's number of such neighbours: Pu–Pu +0.04 (2 at 6.98 Å), +0.03 (2 at 7.20 Å), +0.02 (2 at 7.24 Å), +0.02 (2 at 7.35 Å), +0.07 (2 at 7.46 Å).", "All of one atom's couplings add up to: Pu +0.36 meV.", "In the model this order is stable against every small turn, so no spiral, canting or other order lies lower.", "In a classical Monte Carlo (UppASD) it orders at 1.1 K, against 1.4 K in mean field. The Curie–Weiss temperature is +1.4 K for these classical spins.", "Magnons, by UppASD's linear spin-wave theory without anisotropy: their band is 0.28 meV wide, and the stiffness D of ħω = Dq² is 1.6 meV Å², the geometric mean of three principal values that run from 1.3 to 1.8. That is an exchange stiffness A of 0.01 pJ/m.", "The remaining notes are on the crystal's structure and ground state.", "The crystal's relaxation moved far from the starting structure.", "The crystal's relaxation began in space group P-31c with 18 atoms in the primitive cell, and didn't keep that symmetry.", "The ground state's moments on plutonium are the spins alone, without the orbital moments that spin–orbit coupling brings. The real moments on plutonium, and their order, may be quite different, or they may vanish.", "The magnetic order is undecided, since the lowest states are too close to rank with confidence."]}, "run_times": {"this_property": ["r²SCAN+U single point, 13 runs (spin-polarised): from 24 s (36 atoms, 12 k-points) to 2.9 min (36 atoms, 8 k-points) on 16 vCPUs, summing to 20 min.", "r²SCAN+U single point (18 atoms, 18 k-points, spin-polarised): 3.2 min on 4 vCPUs (Intel Xeon).", "UppASD, classical Heisenberg Monte Carlo temperature scan with the model's ground state and spin waves (2 spins and 10 couplings per cell, supercells of some thousands of spins): 38 s on 16 vCPUs (AMD EPYC).", "Together these used 5.8 vCPU-hours."]}}